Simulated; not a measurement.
{"step": "SiH* → H* + Si*", "face": "tetragonal MoSi₂(110)", "about": "Part of a network of reactions for the thermal atomic layer deposition of MoSi2 on itself. The slab was cut from the crystal at rev-vdW-DF2's lattice (a = 3.215, c = 7.867 Å), and is 6.8 Å thick, with its lowest 50% of atoms held and Mo and Si outermost. In rev-vdW-DF2 its surface energy is 8% above that of the lowest face that was tried, (112), at chemical potentials midway between those of the film's equilibria with its two neighbouring solids. In rev-vdW-DF2's tests of this slab with Cl, CO and an adatom, a finer k-mesh than the energies' moved an energy of adsorption by up to 0.005 eV (0.2%), a wider cell (where the site was the same) by 0.007 eV (0.3%), and more held layers by 0.04 eV (2.1%), where the percentages are of those energies' mean size. The film is taken to be this form of the crystal, though it may grow in another, or be amorphous.", "method": "Plane-wave PAW DFT in our DFT code. rev-vdW-DF2 made the structures and vibrations, from starts that learned potentials proposed, and r²SCAN+rVV10, optB88-vdW and RPBE are single points on those structures. optB88-vdW is close kin to rev-vdW-DF2, so their agreement shows little, and RPBE has no dispersion, so it binds large fragments too weakly. A star marks what is adsorbed. Each fragment is alone in its cell on a clean face, where a film that grows is crowded and rough. Energies are electronic, with no zero-point energy unless they say so. The slab is Mo28Si56, with its lowest 42 atoms held, in a cell of 1.25 nm² by 22.5 Å, with a dipole correction. Its k-mesh is 2×2 shifted for structures and 3×3 for energies, which are extrapolated from a Gaussian smearing of 0.2 eV. Each energy had a search for lower electronic states. rev-vdW-DF2's also tested for a magnet, and the other methods have spin only where it found one. Wavenumbers are with the slab held still, so by the reduced mass the stretch of a bond to one of its atoms is too low, by up to about half where that atom is much the lighter. Reactants and products are each at their lowest found, and apart, from runs that aren't among those timed here. Atoms count as bonded within 1.22 times the sum of their covalent radii plus 0.1 Å, and hollows of different stacking aren't told apart.", "search": "The learned potential PET-MAD began 18 scans and 40 guesses with the bonds half made, and refined the lowest, which it also tried at 24 other places. Another learned potential climbed from 32 copies of the lowest tops. DFT tried 3 of the lowest paths, and a lower one may exist. Moves between sites and conformers are taken to be faster than the step. One calculator jumped between all these structures, which is the likely cause of any warning on its trajectory's energy.", "known_errors": ["Against 15 barriers of small molecules on Ru, Rh, Ir and NiAl, derived from measurements (three are those of functionals that match molecular beams, one of them RPBE), the mean absolute error was 0.41 eV (46% of the mean size) in rev-vdW-DF2, 0.50 (55%) in r²SCAN+rVV10, 0.35 (39%) in optB88-vdW and 0.16 (18%) in RPBE. On average rev-vdW-DF2 put the 7 from the gas 0.56 eV (77%) too low, the 5 splittings on the surface 0.29 eV (31%) too low and the 3 recombinations 0.28 eV (22%) too high. In rev-vdW-DF2, 29 differences between them of over 0.2 eV (0.87 on average) were 58% off, and 86% had the right sign. So rev-vdW-DF2 missed our pass mark (0.2 eV and 25%, with differences under 50% off and 85% right in sign). RPBE met it. Trends between faces are barely tested. No measured case had a halogen, a precursor or a large ligand, or was on Mo or a silicide.", "A random 162 steps were searched again on PET-MAD alone, about three times as hard and from another seed. In rev-vdW-DF2 its top was over 0.1 eV lower (about 14% of a typical barrier) in 24, and that much higher in 11. Only 10 of the lower ones were converged saddles that lead to the products, and those were at most 0.5 eV lower.", "As a test of the program alone, VASP made r²SCAN+rVV10 single points on the same structures for 1099 steps of smaller fragments without spin. Its barriers differed from our DFT code's by a mean 0.004 eV (0.6% of their mean size), and by at most 0.03."], "outcome": "The top is a saddle that was converged on DFT's forces, with a negative curvature along its mode. DFT relaxations from its two sides gave the structures before and after it. Those could stop at 0.05 eV/Å, so either may be a shelf and no true minimum.", "top_above_the_reactants_eV": {"rev-vdW-DF2": 0.19, "r²SCAN+rVV10": 0.3, "optB88-vdW": 0.2, "RPBE": 0.26, "range": "0.11 eV, 46% of their mean size (0.11 eV without RPBE)"}, "reaction_energy_eV": {"rev-vdW-DF2": -0.04, "r²SCAN+rVV10": 0.05, "optB88-vdW": -0.04, "RPBE": 0.06, "range": "0.10 eV, of values near zero (0.09 eV without RPBE)", "signs": "differ"}, "rates": {"about": "By transition-state theory, at kT/h over the highest in free energy of the top and the two sides, with no tunnelling, diffusion or count of equivalent paths. Where two fragments meet, a constant is per site, and is to be multiplied by both coverages. The adsorbate's atoms vibrate harmonically on a rigid slab, with imaginary modes and those under 50 cm⁻¹ raised to that, which understates the entropy of what is loosely bound.", "°C": [200, 300, 400], "forward": {"rev-vdW-DF2_zero_point_change_to_the_top_eV": -0.06, "rev-vdW-DF2_prefactor_over_the_top_at_300_°C_per_s": "6.0e+12", "log10_rate_constant_per_s": {"rev-vdW-DF2": [11.4, 11.7, 11.9], "r²SCAN+rVV10": [10.2, 10.7, 11.0], "optB88-vdW": [11.3, 11.6, 11.8], "RPBE": [10.6, 11.1, 11.3], "range": [1.2, 1.0, 0.9], "range_without_RPBE": [1.2, 1.0, 0.9]}}, "backward": {"rev-vdW-DF2_zero_point_change_to_the_top_eV": -0.02, "rev-vdW-DF2_prefactor_over_the_top_at_300_°C_per_s": "4.8e+12", "log10_rate_constant_per_s": {"rev-vdW-DF2": [10.5, 10.9, 11.2], "r²SCAN+rVV10": [10.2, 10.7, 11.0], "optB88-vdW": [10.3, 10.8, 11.1], "RPBE": [10.8, 11.1, 11.4], "range": [0.6, 0.4, 0.4], "range_without_RPBE": [0.3, 0.2, 0.2]}}}, "in_rev-vdW-DF2": {"apart": {"SiH*": "Si to 2 Mo and 2 Si", "H*": "H to 1 Mo", "Si*": "Si to 2 Mo and 2 Si"}, "along_the_path": {"before": {"eV_against_the_top_on_the_structures_mesh": 0.0, "parting_Si1–H2_Å": 1.86, "bonded": "Si to 2 Mo and 2 Si; H to 1 Mo"}, "top": {"eV_against_the_top_on_the_structures_mesh": 0.0, "parting_Si1–H2_Å": 2.08, "bonded": "Si to 2 Mo and 2 Si; H to 1 Mo"}, "after": {"eV_against_the_top_on_the_structures_mesh": -0.04, "parting_Si1–H2_Å": 2.87, "bonded": "Si to 2 Mo and 2 Si; H to 1 Mo"}}, "at_the_top": {"bonds_to_the_slab_Å": {"Si1–Si(s)": [2.3, 2.32], "Si1–Mo(s)": [2.76, 3.07], "H2–Mo(s)": [1.79]}, "bader_charge_e": -0.08, "bader_charges_e": {"Si1": 0.26, "H2": -0.34}, "work_function_eV": {"clean": 4.45, "with_it": 4.65}, "d_band_centre_of_the_bonded_atoms_when_clean_eV": -0.11, "largest_move_of_a_slab_atom_Å": 0.22, "wavenumbers_cm-1": "191i 174 272 317 335 1559", "structure_Å": "Si1 0.00 0.00 1.78; H2 2.03 0.47 1.74; Si(s) -0.68 1.37 0.05; Si(s) 0.27 -1.50 0.06; Mo(s) 1.96 0.74 -0.02; Mo(s) -2.32 -0.80 -0.07"}}, "run_times": ["a search for a fragment's poses with the learned potential PET-MAD (86 atoms): 129 s on 16 vCPUs (Intel Xeon).", "a search for a step's saddles with the learned potential PET-MAD (86 atoms): 514 s on 16 vCPUs (Intel Xeon).", "rev-vdW-DF2 search for a saddle and its ends in our DFT code, with the learned potential PET-MAD choosing the steps, 2 runs (86 atoms): 171 to 400 s each on 16 vCPUs (AMD EPYC, Intel Xeon).", "rev-vdW-DF2 relaxation of a slab in our DFT code (84 atoms): 23 s on 16 vCPUs (AMD EPYC).", "rev-vdW-DF2 single point on a slab in our DFT code, with a search for lower electronic states, 3 runs (84 to 86 atoms): 35 to 324 s each on 16 vCPUs (AMD EPYC, Intel Xeon).", "r²SCAN+rVV10 single point on a slab in our DFT code, with a search for lower electronic states, 2 runs (84 to 86 atoms): 76 to 251 s each on 16 vCPUs (AMD EPYC, Intel Xeon).", "optB88-vdW single point on a slab in our DFT code, with a search for lower electronic states, 2 runs (84 to 86 atoms): 35 to 63 s each on 16 vCPUs (AMD EPYC, Intel Xeon).", "RPBE single point on a slab in our DFT code, with a search for lower electronic states, 2 runs (84 to 86 atoms): 32 to 101 s each on 16 vCPUs (AMD EPYC, Intel Xeon).", "searches for saddles and their ends with a learned potential, and not DFT (86 atoms): 16 s on one shared H100.", "rev-vdW-DF2 force constants of an adsorbate by finite differences in our DFT code (86 atoms): 379 s on 16 vCPUs (Intel Xeon)."]}